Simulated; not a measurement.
{"formula": "MnNiRh2", "space_group": "P4/mmm", "property": "Bader charges", "method": {"name": "r²SCAN, with Bader's analysis of the density", "program": "our DFT code", "known_error": "In our tests on over 100 crystals, our DFT code's and VASP's mean charges of an element differed by 0.01 e in the median, and by about 0.3 e at most, in perchlorates, where our DFT code's match a calculation with all the electrons."}, "notes": ["A Bader charge is not an oxidation state: in a salt it's usually smaller, and in an alloy it also counts how the atoms share the space.", "Our own script averages the atoms' charges, and gives any maximum of the density on a bond between two like atoms of a non-metal or metalloid to those atoms.", "Electrons between the atoms, as in an electride, count as an atom's unless the density has a maximum there.", "The remaining notes are on the crystal's structure and ground state.", "r²SCAN can give a metal moments that are too large, or that the real one lacks, and can choose the wrong order."], "caution": "The crystal's structure or ground state is in some doubt; see the notes after the results.", "values": {"mean_charges_e": {"Mn": 0.87, "Ni": 0.02, "Rh": -0.45}, "mean_basin_volumes_Å3": {"Mn": 9.7, "Ni": 11.1, "Rh": 15.4}}, "structure": {"cell": {"a": 3.807, "c": 3.559}, "sites": [["Mn", "1a", 0, 0, 0], ["Ni", "1c", 0.5, 0.5, 0], ["Rh", "2e", 0, 0.5, 0.5]], "relaxed_in": "r²SCAN", "starting_structure": "a calculated one from the Alexandria database"}, "ground_state": {"method": "r²SCAN", "program": "our DFT code", "energy_above_hull_meV_per_atom": 41, "magnetic_order": "antiferromagnetic"}, "notes_on_the_results": {"notes": ["The remaining notes are on the crystal's structure and ground state.", "In its magnetic order, a distortion strains the crystal by up to 0.3%, which is averaged out in the structure that is given."]}, "run_times": {"this_property": ["Our DFT code, r²SCAN single point with Bader charges (8 atoms, 880 k-points, spin-polarised): 24 s on 16 vCPUs (AMD EPYC)."]}}